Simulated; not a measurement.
{"formula": "MgZn5", "space_group": "P6/mmm", "property": "relaxed structure and formation energy", "method": {"name": "r²SCAN", "program": "dft", "known_error": "On alloys and other crystals with few anions or none in our tests, it missed measured formation enthalpies by 0.05 eV per atom and volumes by 1.5% on average. Its competing phases and elements may have used any of our builds. Put on one zero, their energies agreed within 0.13 meV per atom in nine of ten, but about one magnetic run in fifty ended in another state."}, "notes": ["The hull is built from a list of measured and predicted phases of these elements, in the same method. Most of those were relaxed by a learned potential and then loosely by DFT, which in a few left the potential's cell as it was.", "The states at the Fermi level are averaged over about 0.1 eV.", "A label such as Zn1 counts that element's sites, in the structure's order.", "The formation energy is relative to hcp Mg and hcp Zn."], "values": {"formation_energy_eV_per_atom": -0.032, "energy_above_hull_meV_per_atom": 58, "cohesive_energy_eV_per_atom": 1.54, "band_gap_eV": 0.0, "states_at_fermi_level_per_eV_per_atom": 0.3, "unenhanced_sommerfeld_coefficient_mJ_per_K2_per_mol_of_atoms": 0.71, "density_g_per_cm3": 6.12, "volume_Å3_per_atom": 15.88, "magnetic_order": "none", "dimensions_of_bonding": 3, "is_polar": false, "nearest_neighbours_Å": {"Zn–Zn": 2.56, "Mg–Zn": 2.95}, "neighbours": {"Mg": "18 Zn (6 at 2.95 and 12 at 3.31 Å)", "Zn1": "9 Zn (6 at 2.57 and 3 at 2.95 Å) and 3 Mg at 2.95 Å", "Zn2": "8 Zn (4 at 2.56 and 4 at 2.57 Å) and 4 Mg at 3.31 Å [distorted icosahedron]"}, "lowest_mixture_of_other_formulas": [{"formula": "Mg2Zn11", "space_group": "Pm-3", "share_of_atoms": 0.929, "formation_energy_eV_per_atom": -0.084, "structure_is_from": "the Materials Project"}, {"formula": "MgZn2", "space_group": "P6_3/mmc", "share_of_atoms": 0.071, "formation_energy_eV_per_atom": -0.165, "structure_is_from": "the Materials Project"}], "energy_above_that_mixture_meV_per_atom": 58}, "measured": ["Measured on MgZn5 (phase not stated): band gap 0 eV (metallic, no gap)."], "structure": {"cell": {"a": 5.117, "c": 4.201}, "sites": [["Mg", "1a", 0, 0, 0], ["Zn", "2c", "1/3", "2/3", 0], ["Zn", "3g", 0.5, 0, 0.5]], "relaxed_in": "r²SCAN", "before_relaxation": {"source": "a calculated one from the Alexandria database", "space_group": "P-62m", "cell": {"a": 4.888, "c": 4.587}, "sites": [["Mg", "1a", 0, 0, 0], ["Zn", "2c", "1/3", "2/3", 0], ["Zn", "3g", 0.3582, 0, 0.5]]}}, "notes_on_the_results": {"notes": ["DFT reaches this structure both by itself and after a learned potential has taken the relaxation's first steps. No distortion of lower symmetry was looked for, except any that an order of spins or orbitals brings, so the crystal may be unstable against one.", "The crystal's relaxation began in space group P-62m with 6 atoms in the primitive cell, and ended within 0.03 Å of the higher symmetry of space group P6/mmm.", "Another structure of this formula, one from the Materials Project in space group C2/m, lies 4 meV per atom below the crystal, which counts as a tie, and its volume is about 2% smaller.", "The relaxed crystal is itself among the listed phases, one built by analogy with a form of CaZn₅.", "No lower state came from starting with parallel spins."]}, "run_times": {"relaxation_and_ground_state": ["The learned potential PET-MAD, first guess at the structure, which DFT may not use (6 atoms): 9 s on 4 vCPUs (Intel Xeon).", "r²SCAN single point, 5 runs (6 atoms): from 6 s (441 k-points, light settings) to 12 s (441 k-points, spin-polarised, light settings) on 4 vCPUs (Intel Xeon), summing to 42 s.", "r²SCAN relaxation, 6 runs (6 atoms): from 7 s (576 k-points, 2 steps) to 41 s (576 k-points, 12 steps) on 4 vCPUs (Intel Xeon), summing to 2.0 min.", "r²SCAN relaxation (6 atoms, 1,200 k-points, 5 steps): 5 s on 16 vCPUs (AMD EPYC).", "r²SCAN single point with band energies (6 atoms, 640 k-points, bands at 209 k-points): 15 s on 4 vCPUs (Intel Xeon).", "Together these used 14 vCPU-minutes."]}}